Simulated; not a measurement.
{"formula": "NaEuAg2In4", "space_group": "Amm2", "property": "relaxed structure and formation energy", "method": {"name": "r²SCAN", "program": "dft", "known_error": "On alloys and other crystals with few anions or none in our tests, it missed measured formation enthalpies by 0.05 eV per atom and volumes by 1.5% on average. Its competing phases and elements may have used any of our builds. Put on one zero, their energies agreed within 0.13 meV per atom in nine of ten, but about one magnetic run in fifty ended in another state."}, "notes": ["A learned potential took the relaxation's first steps, and DFT finished it. No distortion of lower symmetry was looked for, except any that an order of spins or orbitals brings, so the crystal may be unstable against one.", "The hull is built from a list of measured and predicted phases of these elements, in the same method. Most of those were relaxed by a learned potential and then loosely by DFT, which in a few left the potential's cell as it was.", "In our tests the cohesive energies of 22 transition metals missed by 0.4 eV per atom on average, and a compound carries its elements' errors in proportion.", "The states at the Fermi level are averaged over about 0.1 eV.", "A label such as Ag1 counts that element's sites, in the structure's order.", "Our list of phases has no other structure of this formula, so none was compared.", "r²SCAN puts Eu's filled 4f levels too high, which narrows the gap of a compound of divalent Eu or closes it, and its volume can be 5% too small.", "r²SCAN can choose the wrong magnetic order in a metal."], "caution": "Some of these results are doubtful; see the notes after them.", "structure": {"cell": {"a": 7.714, "b": 4.678, "c": 10.797}, "sites": [["Na", "2a", 0, 0, 0], ["Eu", "2b", 0.5, 0, 0.1469], ["Ag", "2a", 0, 0, 0.2834], ["Ag", "2b", 0.5, 0, 0.8579], ["In", "4c", 0.1926, 0, 0.7113], ["In", "4c", 0.2986, 0, 0.4366]], "relaxed_in": "r²SCAN", "before_relaxation": {"source": "a calculated one from the Open Quantum Materials Database", "space_group": "Amm2", "cell": {"a": 7.84, "b": 4.683, "c": 10.741}, "sites": [["Na", "2a", 0, 0, 0], ["Eu", "2b", 0.5, 0, 0.1435], ["Ag", "2a", 0, 0, 0.283], ["Ag", "2b", 0.5, 0, 0.8542], ["In", "4c", 0.1936, 0, 0.7096], ["In", "4c", 0.2994, 0, 0.434]]}}, "values": {"formation_energy_eV_per_atom": -0.328, "energy_above_hull_meV_per_atom": 17, "cohesive_energy_eV_per_atom": 2.65, "band_gap_eV": 0.0, "states_at_fermi_level_per_eV_per_atom": 0.42, "unenhanced_sommerfeld_coefficient_mJ_per_K2_per_mol_of_atoms": 0.99, "density_g_per_cm3": 7.24, "volume_Å3_per_atom": 24.35, "magnetic_order": "ferromagnetic", "kind_of_order_is_decided_in_this_method": false, "net_moment_μB_per_formula_unit": 7.15, "dimensions_of_bonding": 3, "is_polar": true, "nearest_neighbours_Å": {"Ag–In": 2.84, "Na–Ag": 3.06, "Eu–Ag": 3.12}, "neighbours": {"Na": "3 Ag (1 at 3.06 and 2 at 3.31 Å) and 10 In (4 at 3.35, 2 at 3.45 and 4 at 3.59 Å)", "Eu": "3 Ag (1 at 3.12 and 2 at 3.27 Å) and 10 In (4 at 3.40, 2 at 3.49 and 4 at 3.61 Å)", "Ag1": "6 In (2 at 2.84 and 4 at 2.88 Å) and 3 Na (1 at 3.06 and 2 at 3.31 Å)", "Ag2": "6 In (2 at 2.85 and 4 at 2.93 Å) and 3 Eu (1 at 3.12 and 2 at 3.27 Å)", "In1": "3 Ag (1 at 2.85 and 2 at 2.88 Å), 4 In (1 at 2.97, 1 at 3.08 and 2 at 3.47 Å), 2 Eu at 3.40 Å and 3 Na (1 at 3.45 and 2 at 3.59 Å)", "In2": "3 Ag (1 at 2.84 and 2 at 2.93 Å), 4 In (1 at 3.08, 1 at 3.11 and 2 at 3.47 Å), 2 Na at 3.35 Å and 3 Eu (1 at 3.49 and 2 at 3.61 Å)"}, "lowest_mixture_of_other_formulas": [{"formula": "Na2Ag6In5", "space_group": "Pm-3", "share_of_atoms": 0.527, "formation_energy_eV_per_atom": -0.149, "structure_is_by_analogy": true}, {"formula": "EuIn2", "space_group": "P6_3/mmc", "share_of_atoms": 0.375, "formation_energy_eV_per_atom": -0.647, "structure_is_from": "the Materials Project"}, {"formula": "Na7In8", "space_group": "Cm", "share_of_atoms": 0.085, "formation_energy_eV_per_atom": -0.261, "structure_is_from": "our own calculations"}, {"formula": "Na2Ag3In", "space_group": "R-3m", "share_of_atoms": 0.013, "formation_energy_eV_per_atom": -0.134, "structure_is_from": "Alexandria"}], "energy_above_that_mixture_meV_per_atom": 17}, "notes_on_the_results": {"notes": ["The formation energy is relative to bcc Na, distorted bcc Eu (antiferromagnetic in r²SCAN), fcc Ag and tetragonal In.", "The magnetic order is undecided, since the lowest states are too close to rank with confidence."]}, "run_times": {"relaxation_and_ground_state": ["The learned potential PET-OMat, first guess at the structure, which DFT may not use (8 atoms): 12 s on 4 vCPUs (AMD EPYC).", "r²SCAN single point, 2 runs (8 atoms, spin-polarised): 9 s (75 k-points) and 13 s (192 k-points, light settings) on 4 vCPUs (AMD EPYC).", "r²SCAN single point, 8 runs (spin-polarised): from 21 s (16 atoms, 96 k-points, light settings) to 83 s (16 atoms, 288 k-points) on 16 vCPUs (Intel Xeon), summing to 5.9 min.", "r²SCAN relaxation (8 atoms, 240 k-points, spin-polarised, 6 steps): 33 s on 16 vCPUs (Intel Xeon).", "r²SCAN single point with band energies (8 atoms, 576 k-points, bands at 217 k-points, spin-polarised): 58 s on 16 vCPUs (Intel Xeon).", "Together these used 2.0 vCPU-hours."]}}